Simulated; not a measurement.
{"formula": "BaAg7Al5", "space_group": "Imm2", "property": "Bader charges", "method": {"name": "r²SCAN, with Bader's analysis of the density", "program": "our DFT code", "known_error": "In our tests on over 100 crystals, our DFT code's and VASP's mean charges of an element differed by 0.01 e in the median, and by about 0.3 e at most, in perchlorates, where our DFT code's match a calculation with all the electrons."}, "notes": ["Sites are numbered by element in the order of the structure's list, and are given only where an element's atoms differ by 0.05 e or more.", "A Bader charge is not an oxidation state: in a salt it's usually smaller, and in an alloy it also counts how the atoms share the space.", "Our own script averages the atoms' charges, and gives any maximum of the density on a bond between two like atoms of a non-metal or metalloid to those atoms.", "Electrons between the atoms, as in an electride, count as an atom's unless the density has a maximum there."], "values": {"mean_charges_e": {"Ba": 1.16, "Ag": -0.58, "Al": 0.58}, "charges_of_unlike_sites_e": {"Ag1": -0.55, "Ag2": -0.33, "Ag3": -0.72, "Ag4": -0.77, "Ag5": -0.47, "Al1": 0.32, "Al2": 0.65}, "mean_basin_volumes_Å3": {"Ba": 23.8, "Ag": 21.2, "Al": 14.2}}, "structure": {"cell": {"a": 5.402, "b": 9.536, "c": 9.433}, "sites": [["Ba", "2a", 0, 0, 0], ["Ag", "2a", 0, 0, 0.3422], ["Ag", "2a", 0, 0, 0.6498], ["Ag", "2b", 0, 0.5, 0.271], ["Ag", "4d", 0, 0.2798, 0.5061], ["Ag", "4d", 0, 0.3488, 0.998], ["Al", "2b", 0, 0.5, 0.7392], ["Al", "8e", 0.2484, 0.2527, 0.2531]], "relaxed_in": "r²SCAN", "starting_structure": "a calculated one from the Alexandria database"}, "ground_state": {"method": "r²SCAN", "program": "our DFT code", "energy_above_hull_meV_per_atom": 33, "magnetic_order": "none"}, "run_times": {"this_property": ["Our DFT code, r²SCAN single point with Bader charges (13 atoms, 360 k-points): 20 s on 16 vCPUs (AMD EPYC)."]}}